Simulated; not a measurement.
{"material": "amorphous SiO₂/largely crystalline HfO₂ with an oxide layer of 50% Li and 50% U", "family": "dipole layers between amorphous silica and largely crystalline hafnia", "design": {"dopant": "Li", "codopant": "U", "share": 50}, "added_cations_1e14_per_cm2": {"Li": 3.63, "U": 3.63}, "method": "Learned potentials made this structure. NEP89 quenched the two films, and PET-MAD relaxed them, and then, with every mass set to 25 u, melted the middle of the stack at 5000 K, held it at 3200 K for 4.5 ps, cooled it to 1400 K in 9 ps and then to 100 K, and relaxed it. r²SCAN at 500 eV (PAW, Γ point, dipole correction) then relaxed it for up to 12 steps, towards 0.12 eV/Å. Atoms tagged 0 stayed where the potentials put them, and those tagged 2 moved as one body. The undoped stacks' and crystalline oxides' values were calculated beforehand in the DFT code, with the same PAW files. A threshold shift is the vacuum step of a blank, which is the same stack with a layer of HfO₂, less this stack's.", "check_against_measurements": "This method missed its check: for six elements, differences between mean shifts were 0.32 V off, where 0.25 was allowed and predicting no change gives 0.44. That supports a large change's direction, and not its size. The other quantities are unchecked. No measured shift was compared for Li. No measured shift was compared for U.", "limits": "There is no silicon channel, gate metal or fixed charge, and the layer was put at the interface by hand. The potentials have no explicit long-range electrostatics. PET-MAD's energies favour large dipoles more than r²SCAN's do, so it probably exaggerates differences between layers. The slab's free faces can set its gap. The melt's height is fixed by an assumed volume for each oxide, which the added thickness mostly repeats.", "note": "This is one small glass. Its step scatters from glass to glass by 0.6 to 1.2 V, depending on the layer, so only the mean of many is a prediction. A state's shares are as the DFT code divides it among the atoms, and another division would give other shares.", "zero_of_the_shifts": "The blank only adds HfO₂ to HfO₂, which should shift nothing, yet its vacuum step lies 0.26 ± 0.05 V from that of the stack with no layer, for an unknown cause. So the zero of these shifts is unsure by about that much, and those from the blank were mostly more negative than the measured ones.", "threshold_shift_of_all_cells_V": {"mean": -0.603, "standard_error": 0.077, "cells": 122, "mean_from_the_stack_with_no_layer": -0.338}, "r2SCAN": {"vacuum_step_hafnia_less_silica_eV": -0.301, "slab_gap_eV": 0.958, "highest_filled_state_shares": {"O": 0.95, "Si": 0.0, "Hf": 0.05, "U": 0.0, "Li": 0.0}, "lowest_empty_state_shares": {"O": 0.09, "Si": 0.0, "Hf": 0.0, "U": 0.91, "Li": 0.0}, "threshold_shift_V": -2.084, "largest_force_left_eV_per_angstrom": 0.081, "dopants": {"Li": {"effective_coordination_number": 3.01, "oxygen_bond_angstrom": 1.963, "share_of_its_oxygens_on_Si": 0.58, "share_of_its_oxygens_on_Hf": 0.42}, "U": {"effective_coordination_number": 4.1, "oxygen_bond_angstrom": 1.971, "share_of_its_oxygens_on_Si": 0.41, "share_of_its_oxygens_on_Hf": 0.29}}, "Si_O_Si_bridges": 39, "oxygens_on_one_Si": 18, "O_O_bonds": 0}, "structure_from_the_learned_potentials": {"cell_angstrom": [10.5, 10.5, 29.0], "elements": "O Si Si Si O O O Si O O O Si Si O Si O Si Si Si O Si O O Si O O O Si Si O O O O O Si O O Si O O Si O O O O Si O O Si O O O O Si O Si O O O Si Si O O Si O O O O O O O O Hf O O Hf O O O O Hf O O Hf Hf O Hf O O O Hf O Hf O O O O O Hf O Hf O O O Hf O O Hf O O Hf Hf O O Hf O O O O Hf Hf O O O O Hf O Hf O O Hf O O O Hf O O O Hf O Hf O O Hf U O U O O U Li Li Li O O O O U O O O O O Li O O", "tags": "1110001111100100011011100101100111000101100000110010101100000111001000012121221112122112221111122121211122121111212222112211112222121122222211211111111111111111111111", "positions_angstrom": [[7.229, 0.114, 10.766], [5.63, 3.002, 13.203], [6.465, 7.269, 9.253], [1.159, 3.825, 6.002], [6.919, 7.622, 6.018], [6.469, 1.469, 6.239], [8.517, 4.814, 11.922], [9.433, 3.609, 11.251], [6.917, 6.777, 12.741], [9.85, 0.631, 10.2], [0.593, 8.576, 12.481], [8.874, 3.632, 6.328], [10.361, 4.846, 8.503], [8.782, 0.228, 13.227], [3.841, 4.795, 5.806], [1.033, 4.197, 7.589], [7.846, 0.888, 6.917], [8.296, 1.031, 9.999], [3.28, 9.647, 10.195], [4.77, 3.497, 5.407], [7.421, 7.113, 14.278], [10.287, 4.243, 10.002], [6.268, 7.529, 15.288], [8.081, 8.376, 6.902], [1.217, 0.791, 8.239], [6.879, 6.012, 10.222], [1.856, 8.238, 7.42], [2.761, 7.991, 15.354], [0.578, 10.45, 9.441], [8.982, 2.022, 6.621], [10.392, 9.069, 8.871], [5.956, 4.362, 12.269], [4.068, 2.732, 12.812], [1.765, 3.93, 17.922], [2.26, 1.358, 7.136], [3.602, 4.779, 7.405], [3.718, 9.927, 8.629], [5.978, 9.702, 11.214], [2.317, 4.683, 5.214], [8.36, 2.56, 10.571], [7.185, 0.396, 13.395], [7.567, 8.204, 8.461], [1.594, 2.268, 5.987], [10.159, 4.002, 5.376], [4.715, 6.122, 5.484], [6.066, 3.047, 6.29], [6.093, 3.193, 14.767], [3.035, 8.133, 10.667], [0.318, 7.854, 7.895], [0.245, 6.421, 8.669], [1.84, 10.372, 10.471], [8.157, 9.908, 6.36], [1.41, 0.501, 13.722], [4.162, 3.597, 8.347], [1.99, 4.066, 14.5], [7.037, 5.502, 11.776], [7.372, 3.883, 5.766], [3.384, 2.216, 7.948], [7.768, 0.681, 8.502], [3.17, 9.232, 7.253], [5.41, 7.195, 6.494], [4.091, 3.676, 9.92], [8.908, 3.059, 15.028], [4.089, 2.284, 16.888], [5.585, 6.609, 8.009], [2.811, 0.039, 6.36], [4.497, 10.432, 10.998], [9.612, 7.793, 6.774], [8.996, 4.578, 7.65], [4.389, 8.449, 6.562], [5.712, 3.369, 7.862], [10.07, 5.238, 16.449], [4.155, 0.133, 23.358], [6.399, 6.68, 17.979], [5.628, 0.134, 21.973], [2.806, 0.05, 19.536], [2.863, 8.891, 23.73], [8.148, 7.133, 21.778], [9.134, 5.548, 19.416], [7.287, 3.907, 17.718], [0.868, 2.026, 17.792], [8.151, 3.634, 21.78], [1.146, 7.112, 18.159], [4.156, 3.634, 23.36], [6.74, 5.387, 22.264], [6.907, 8.905, 20.118], [0.283, 5.281, 18.358], [5.623, 7.135, 21.971], [0.056, 1.884, 23.781], [0.056, 8.885, 23.783], [5.48, 4.812, 18.447], [9.707, 9.987, 16.054], [10.04, 9.518, 14.208], [7.16, 1.932, 20.089], [1.81, 1.902, 20.082], [2.902, 0.135, 21.772], [5.303, 8.883, 23.786], [1.022, 0.008, 18.188], [9.407, 3.634, 23.361], [2.83, 7.562, 13.771], [1.489, 5.388, 22.259], [3.72, 8.584, 18.569], [4.764, 3.284, 19.484], [6.564, 1.765, 12.699], [1.493, 1.886, 22.257], [0.372, 7.137, 21.968], [8.028, 5.656, 14.784], [6.743, 1.884, 22.266], [4.69, 0.374, 19.601], [1.718, 8.939, 20.212], [5.115, 8.189, 16.844], [7.755, 7.174, 19.458], [5.627, 3.635, 21.974], [6.784, 5.217, 20.104], [1.492, 8.886, 22.256], [0.376, 0.136, 21.967], [0.054, 5.386, 23.783], [5.301, 5.385, 23.786], [0.242, 6.027, 13.576], [2.901, 3.681, 19.678], [9.405, 7.135, 23.36], [8.153, 0.128, 21.78], [1.535, 5.327, 20.13], [6.309, 9.549, 17.5], [3.858, 5.67, 19.188], [6.519, 0.155, 19.094], [2.9, 3.636, 21.776], [9.41, 0.132, 23.36], [8.114, 5.387, 23.734], [8.116, 1.886, 23.735], [0.142, 8.887, 17.391], [2.86, 5.39, 23.73], [3.385, 6.793, 16.267], [9.069, 8.062, 18.292], [6.741, 8.885, 22.264], [2.896, 7.144, 21.774], [0.375, 3.637, 21.968], [2.864, 1.887, 23.729], [4.152, 7.136, 23.359], [5.304, 1.884, 23.786], [2.642, 7.244, 19.536], [3.786, 9.194, 15.704], [8.114, 8.884, 23.736], [8.185, 3.594, 19.634], [1.998, 2.24, 14.089], [2.538, 5.553, 11.748], [1.708, 7.126, 12.099], [3.555, 1.862, 15.421], [8.062, 1.222, 17.661], [9.868, 4.605, 14.444], [7.93, 5.67, 16.714], [4.189, 2.047, 10.891], [4.045, 4.444, 11.522], [5.503, 1.58, 17.271], [5.847, 8.35, 10.324], [6.922, 0.563, 14.986], [4.372, 3.893, 16.916], [7.225, 2.168, 16.24], [6.284, 9.636, 12.806], [2.984, 1.711, 17.943], [0.766, 2.158, 15.85], [1.166, 8.401, 15.595], [10.376, 3.242, 12.527], [3.006, 4.995, 16.208], [9.935, 3.139, 18.729], [8.698, 8.102, 14.198]]}, "structure_after_r2SCAN": {"cell_angstrom": [10.5, 10.5, 29.0], "elements": "O Si Si Si O O O Si O O O Si Si O Si O Si Si Si O Si O O Si O O O Si Si O O O O O Si O O Si O O Si O O O O Si O O Si O O O O Si O Si O O O Si Si O O Si O O O O O O O O Hf O O Hf O O O O Hf O O Hf Hf O Hf O O O Hf O Hf O O O O O Hf O Hf O O O Hf O O Hf O O Hf Hf O O Hf O O O O Hf Hf O O O O Hf O Hf O O Hf O O O Hf O O O Hf O Hf O O Hf U O U O O U Li Li Li O O O O U O O O O O Li O O", "tags": "1110001111100100011011100101100111000101100000110010101100000111001000012121221112122112221111122121211122121111212222112211112222121122222211211111111111111111111111", "positions_angstrom": [[7.172, 0.085, 10.728], [5.385, 3.081, 13.026], [6.459, 7.273, 9.23], [1.159, 3.825, 6.002], [6.919, 7.622, 6.018], [6.469, 1.469, 6.239], [8.388, 4.773, 11.922], [9.328, 3.598, 11.206], [6.754, 6.851, 12.555], [9.822, 0.644, 10.191], [0.348, 8.656, 12.194], [8.874, 3.632, 6.328], [10.361, 4.846, 8.503], [8.604, 0.439, 13.077], [3.841, 4.795, 5.806], [1.033, 4.197, 7.589], [7.846, 0.888, 6.917], [8.256, 1.01, 10.0], [3.231, 9.639, 10.172], [4.77, 3.497, 5.407], [7.229, 7.304, 14.069], [10.218, 4.26, 10.001], [6.07, 7.751, 15.054], [8.081, 8.376, 6.902], [1.217, 0.791, 8.239], [6.914, 5.993, 10.131], [1.856, 8.238, 7.42], [2.484, 8.142, 15.098], [0.557, 10.464, 9.441], [8.982, 2.022, 6.621], [10.392, 9.069, 8.871], [5.79, 4.431, 12.133], [3.825, 2.856, 12.642], [1.423, 4.126, 17.688], [2.26, 1.358, 7.136], [3.602, 4.779, 7.405], [3.718, 9.927, 8.629], [5.912, 9.685, 11.176], [2.317, 4.683, 5.214], [8.276, 2.55, 10.532], [7.009, 0.518, 13.279], [7.567, 8.204, 8.461], [1.594, 2.268, 5.987], [10.159, 4.002, 5.376], [4.715, 6.122, 5.484], [6.066, 3.047, 6.29], [5.794, 3.333, 14.594], [2.914, 8.117, 10.551], [0.318, 7.854, 7.895], [0.245, 6.421, 8.669], [1.822, 10.415, 10.466], [8.157, 9.908, 6.36], [1.12, 0.6, 13.537], [4.162, 3.597, 8.347], [1.657, 4.202, 14.296], [6.927, 5.516, 11.692], [7.372, 3.883, 5.766], [3.384, 2.216, 7.948], [7.768, 0.681, 8.502], [3.17, 9.232, 7.253], [5.41, 7.195, 6.494], [4.043, 3.706, 9.905], [8.604, 3.244, 14.858], [3.757, 2.465, 16.665], [5.585, 6.609, 8.009], [2.811, 0.039, 6.36], [4.434, 10.406, 10.987], [9.612, 7.793, 6.774], [8.996, 4.578, 7.65], [4.389, 8.449, 6.562], [5.712, 3.369, 7.862], [9.856, 5.402, 16.213], [3.766, 0.368, 23.084], [6.056, 6.897, 17.701], [5.238, 0.369, 21.699], [2.431, 0.281, 19.294], [2.473, 9.126, 23.456], [7.758, 7.367, 21.505], [8.756, 5.768, 19.138], [6.935, 4.113, 17.446], [0.513, 2.242, 17.602], [7.762, 3.868, 21.506], [0.825, 7.298, 17.882], [3.766, 3.868, 23.087], [6.35, 5.621, 21.991], [6.517, 9.108, 19.855], [-0.044, 5.486, 18.175], [5.233, 7.37, 21.697], [-0.333, 2.118, 23.507], [-0.334, 9.12, 23.51], [5.107, 5.047, 18.159], [9.411, 10.129, 15.819], [9.868, 9.678, 14.013], [6.769, 2.172, 19.809], [1.424, 2.143, 19.789], [2.513, 0.369, 21.499], [4.914, 9.117, 23.512], [0.651, 0.232, 17.95], [9.018, 3.868, 23.088], [2.488, 7.636, 13.519], [1.1, 5.623, 21.985], [3.381, 8.784, 18.264], [4.416, 3.503, 19.186], [6.298, 1.823, 12.544], [1.103, 2.12, 21.984], [-0.018, 7.372, 21.694], [7.819, 5.851, 14.621], [6.353, 2.118, 21.992], [4.315, 0.562, 19.335], [1.345, 9.15, 19.919], [4.85, 8.418, 16.574], [7.396, 7.399, 19.217], [5.238, 3.87, 21.7], [6.404, 5.44, 19.816], [1.102, 9.121, 21.983], [-0.013, 0.37, 21.694], [-0.335, 5.62, 23.51], [4.911, 5.62, 23.513], [-0.042, 6.158, 13.365], [2.569, 3.918, 19.439], [9.016, 7.369, 23.087], [7.764, 0.362, 21.507], [1.172, 5.563, 19.869], [5.992, 9.791, 17.261], [3.495, 5.871, 18.93], [6.147, 0.376, 18.885], [2.511, 3.871, 21.503], [9.021, 0.366, 23.086], [7.724, 5.621, 23.461], [7.727, 2.121, 23.462], [-0.161, 9.073, 17.191], [2.471, 5.625, 23.456], [3.114, 6.957, 16.011], [8.744, 8.287, 18.078], [6.352, 9.119, 21.99], [2.506, 7.378, 21.501], [-0.014, 3.871, 21.695], [2.474, 2.122, 23.456], [3.763, 7.371, 23.085], [4.915, 2.118, 23.513], [2.316, 7.483, 19.267], [3.528, 9.347, 15.351], [7.724, 9.118, 23.463], [7.818, 3.824, 19.399], [1.683, 2.358, 13.884], [2.235, 5.595, 11.562], [1.41, 7.174, 11.857], [3.235, 1.993, 15.194], [7.8, 1.46, 17.442], [9.627, 4.749, 14.294], [7.558, 5.914, 16.518], [4.007, 2.062, 10.823], [3.809, 4.541, 11.447], [5.186, 1.785, 17.055], [5.796, 8.33, 10.289], [6.722, 0.737, 14.858], [4.018, 4.075, 16.636], [6.926, 2.38, 16.058], [6.189, 9.674, 12.77], [2.63, 1.886, 17.681], [0.467, 2.32, 15.611], [0.904, 8.589, 15.362], [10.281, 3.216, 12.459], [2.632, 5.166, 15.948], [9.573, 3.375, 18.489], [8.513, 8.266, 13.92]]}, "run_times": ["melt and quench of 2 cells with the learned potential PET-MAD, 64 runs (166 atoms): 2,204 to 5,526 s each on 4 vCPUs (AMD EPYC, Intel Xeon).", "r²SCAN relaxation, 127 runs (166 atoms): 460 to 5,782 s each on 16 vCPUs (AMD EPYC, Intel Xeon).", "HSE06 single point, 4 runs (166 atoms): 668 to 1,312 s each on 16 vCPUs (AMD EPYC, Intel Xeon)."]}